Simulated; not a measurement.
{"material": "amorphous SiO₂/largely crystalline HfO₂ with an oxide layer of 50% Ge and 50% Y", "family": "dipole layers between amorphous silica and largely crystalline hafnia", "design": {"dopant": "Y", "codopant": "Ge", "share": 50}, "added_cations_1e14_per_cm2": {"Ge": 3.63, "Y": 3.63}, "method": "Learned potentials made this structure. NEP89 quenched the two films, and PET-MAD relaxed them, and then, with every mass set to 25 u, melted the middle of the stack at 5000 K, held it at 3200 K for 4.5 ps, cooled it to 1400 K in 9 ps and then to 100 K, and relaxed it. r²SCAN at 500 eV (PAW, Γ point, dipole correction) then relaxed it for up to 12 steps, towards 0.12 eV/Å. Atoms tagged 0 stayed where the potentials put them, and those tagged 2 moved as one body. The undoped stacks' and crystalline oxides' values were calculated beforehand in the DFT code, with the same PAW files. A threshold shift is the vacuum step of a blank, which is the same stack with a layer of HfO₂, less this stack's.", "check_against_measurements": "This method missed its check: for six elements, differences between mean shifts were 0.32 V off, where 0.25 was allowed and predicting no change gives 0.44. That supports a large change's direction, and not its size. The other quantities are unchecked. No measured shift was compared for Ge. Measured with Y alone, in other stacks: −0.14 V for 0.1 nm of its oxide, and −0.22 V for 0.7 nm (Zheng et al., IEEE Transactions on Electron Devices, 2022).", "limits": "There is no silicon channel, gate metal or fixed charge, and the layer was put at the interface by hand. The potentials have no explicit long-range electrostatics. PET-MAD's energies favour large dipoles more than r²SCAN's do, so it probably exaggerates differences between layers. The slab's free faces can set its gap. The melt's height is fixed by an assumed volume for each oxide, which the added thickness mostly repeats.", "note": "This is one small glass. Its step scatters from glass to glass by 0.6 to 1.2 V, depending on the layer, so only the mean of many is a prediction. A state's shares are as the DFT code divides it among the atoms, and another division would give other shares.", "zero_of_the_shifts": "The blank only adds HfO₂ to HfO₂, which should shift nothing, yet its vacuum step lies 0.26 ± 0.05 V from that of the stack with no layer, for an unknown cause. So the zero of these shifts is unsure by about that much, and those from the blank were mostly more negative than the measured ones. This layer's mean shift is negative from the blank and positive from the stack with no layer, so the calculation doesn't show which way it moves a threshold.", "threshold_shift_of_all_cells_V": {"mean": -0.162, "standard_error": 0.073, "cells": 127, "mean_from_the_stack_with_no_layer": 0.098}, "r2SCAN": {"vacuum_step_hafnia_less_silica_eV": -1.495, "slab_gap_eV": 4.157, "highest_filled_state_shares": {"O": 0.94, "Si": 0.0, "Hf": 0.06, "Y": 0.0, "Ge": 0.0}, "lowest_empty_state_shares": {"O": 0.4, "Si": 0.0, "Hf": 0.6, "Y": 0.0, "Ge": 0.0}, "threshold_shift_V": 0.529, "largest_force_left_eV_per_angstrom": 0.105, "dopants": {"Ge": {"effective_coordination_number": 3.93, "oxygen_bond_angstrom": 1.757, "share_of_its_oxygens_on_Si": 0.38, "share_of_its_oxygens_on_Hf": 0.44}, "Y": {"effective_coordination_number": 5.06, "oxygen_bond_angstrom": 2.251, "share_of_its_oxygens_on_Si": 0.55, "share_of_its_oxygens_on_Hf": 0.41}}, "Si_O_Si_bridges": 41, "oxygens_on_one_Si": 14, "O_O_bonds": 0}, "HSE06_on_that_structure": {"vacuum_step_hafnia_less_silica_eV": -1.592, "slab_gap_eV": 5.208}, "structure_from_the_learned_potentials": {"cell_angstrom": [10.5, 10.5, 29.0], "elements": "O Si Si Si O O O Si O O O O O O O Si O O Si Si O O Si O O Si O O Si O Si O Si O Si O O O Si O O O O O Si Si O O O Si O O O O Si O O Si O O O O O Si O Si O Si Si Si O O O O Hf O O O Hf Hf O Hf O Hf Hf O O Hf O O O O Hf O O O O Hf Hf O O O Hf O O Hf O O O O Hf O Hf Hf O O Hf Hf Hf O O O O O O O O O Hf O O Hf Hf Hf Hf O O O O Hf O O O O O Y O Y O Y O O O O O O Y O O O Ge O O Ge Ge Ge", "tags": "0001010110010101001110110111000101111000000100001001010101111010110001011212121111122222121211121222222211212221121212112122121111212212112221111111111111111111111111", "positions_angstrom": [[7.743, 0.365, 5.53], [9.655, 6.299, 8.148], [7.18, 1.645, 6.405], [7.91, 1.104, 13.473], [1.966, 5.513, 5.732], [2.406, 3.325, 9.635], [10.245, 7.582, 7.363], [2.257, 9.557, 10.321], [2.351, 0.671, 10.622], [6.762, 8.245, 5.335], [7.498, 1.3, 7.983], [0.307, 2.218, 10.861], [8.402, 5.485, 7.498], [6.81, 2.276, 13.876], [0.429, 5.288, 8.07], [10.451, 1.612, 12.317], [3.124, 0.401, 6.756], [3.268, 7.054, 7.494], [0.375, 9.109, 12.457], [3.764, 5.783, 13.324], [7.02, 5.925, 10.688], [9.973, 4.476, 5.778], [5.624, 6.673, 10.988], [5.972, 8.223, 11.412], [5.882, 6.712, 7.322], [0.914, 5.799, 16.352], [4.318, 9.27, 13.963], [7.294, 10.059, 10.076], [1.796, 0.036, 7.626], [5.55, 1.588, 6.205], [4.544, 6.226, 8.081], [0.907, 8.798, 10.954], [3.195, 3.532, 8.172], [9.429, 6.724, 9.651], [9.348, 7.081, 14.6], [1.022, 1.911, 13.437], [7.982, 6.415, 14.209], [1.057, 1.199, 8.52], [6.973, 10.341, 8.532], [4.412, 6.795, 5.196], [4.245, 4.676, 7.698], [9.366, 8.758, 5.344], [4.045, 2.17, 8.281], [4.934, 5.881, 12.201], [7.913, 9.271, 5.924], [8.308, 4.665, 6.1], [7.144, 5.593, 5.297], [2.264, 9.379, 8.671], [2.893, 4.46, 13.217], [2.872, 6.86, 5.916], [5.365, 10.351, 8.174], [4.691, 6.535, 9.66], [7.734, 9.245, 7.573], [3.409, 8.973, 11.322], [6.051, 6.814, 5.711], [9.321, 5.288, 12.186], [7.751, 3.126, 6.074], [7.267, 9.207, 11.466], [10.08, 0.001, 12.342], [1.749, 9.429, 13.365], [8.712, 0.66, 14.826], [1.903, 3.441, 7.16], [8.564, 2.123, 17.613], [0.908, 4.65, 6.637], [2.888, 7.148, 13.16], [3.232, 8.726, 12.948], [0.64, 10.018, 6.655], [0.274, 8.526, 6.164], [4.538, 0.976, 7.323], [1.573, 1.93, 9.894], [1.712, 7.989, 5.526], [8.905, 2.146, 12.641], [6.891, 3.833, 16.027], [2.17, 5.846, 21.983], [9.868, 2.325, 19.642], [10.144, 2.35, 21.776], [2.98, 9.806, 19.038], [2.171, 9.346, 21.986], [4.757, 2.537, 19.739], [4.675, 5.888, 19.746], [6.097, 2.462, 18.261], [9.799, 5.963, 19.648], [1.865, 4.472, 16.276], [3.637, 9.345, 23.383], [6.301, 0.602, 22.281], [7.416, 2.353, 21.984], [4.889, 5.851, 21.799], [6.301, 7.6, 22.282], [0.702, 2.54, 18.172], [4.932, 0.599, 23.756], [0.484, 5.624, 17.952], [7.747, 4.102, 23.8], [9.781, 9.315, 19.639], [6.086, 4.154, 20.125], [0.78, 4.164, 20.137], [7.414, 9.351, 21.986], [4.455, 5.788, 14.805], [3.637, 2.344, 23.383], [8.894, 2.35, 23.364], [10.186, 7.6, 23.731], [7.746, 0.603, 23.799], [10.142, 5.849, 21.776], [3.636, 5.845, 23.381], [4.888, 9.35, 21.8], [0.847, 7.5, 20.02], [1.752, 0.683, 18.093], [2.489, 7.594, 23.8], [8.648, 0.628, 19.731], [2.489, 4.095, 23.799], [4.932, 7.596, 23.756], [1.057, 0.595, 22.264], [6.41, 7.669, 16.39], [2.213, 7.87, 18.432], [1.057, 4.095, 22.261], [3.853, 8.156, 17.095], [2.488, 0.594, 23.804], [7.249, 4.171, 18.107], [8.894, 5.849, 23.364], [2.057, 4.076, 18.533], [3.513, 7.548, 19.964], [10.187, 4.097, 23.732], [8.838, 7.624, 19.994], [10.184, 0.6, 23.732], [4.932, 4.098, 23.758], [5.987, 7.548, 20.132], [4.89, 2.352, 21.8], [5.804, 0.64, 20.122], [5.651, 9.756, 18.036], [4.792, 9.177, 19.73], [5.71, 5.467, 17.996], [2.172, 2.344, 21.986], [4.758, 6.516, 16.566], [1.056, 7.596, 22.262], [8.893, 9.349, 23.364], [7.09, 0.591, 18.3], [7.416, 5.85, 21.985], [0.636, 9.239, 18.051], [9.741, 3.277, 15.282], [7.747, 7.6, 23.798], [6.301, 4.101, 22.282], [10.142, 9.35, 21.776], [3.516, 4.167, 19.983], [0.716, 0.639, 20.029], [6.46, 0.85, 16.246], [1.538, 7.302, 16.362], [0.796, 9.32, 15.617], [4.307, 2.223, 15.325], [4.638, 9.966, 15.993], [3.211, 5.869, 18.103], [2.367, 3.04, 14.626], [8.541, 8.198, 11.64], [9.218, 8.063, 15.922], [10.335, 5.844, 15.111], [8.33, 6.13, 17.882], [2.562, 10.473, 16.355], [10.224, 8.104, 13.619], [8.403, 4.284, 13.901], [8.758, 4.091, 19.489], [3.186, 2.183, 18.462], [8.272, 9.269, 18.041], [9.427, 1.796, 16.065], [7.28, 10.341, 12.666], [0.224, 0.741, 16.492], [6.009, 2.388, 15.508], [7.947, 7.736, 17.192], [8.628, 6.45, 11.153]]}, "structure_after_r2SCAN": {"cell_angstrom": [10.5, 10.5, 29.0], "elements": "O Si Si Si O O O Si O O O O O O O Si O O Si Si O O Si O O Si O O Si O Si O Si O Si O O O Si O O O O O Si Si O O O Si O O O O Si O O Si O O O O O Si O Si O Si Si Si O O O O Hf O O O Hf Hf O Hf O Hf Hf O O Hf O O O O Hf O O O O Hf Hf O O O Hf O O Hf O O O O Hf O Hf Hf O O Hf Hf Hf O O O O O O O O O Hf O O Hf Hf Hf Hf O O O O Hf O O O O O Y O Y O Y O O O O O O Y O O O Ge O O Ge Ge Ge", "tags": "0001010110010101001110110111000101111000000100001001010101111010110001011212121111122222121211121222222211212221121212112122121111212212112221111111111111111111111111", "positions_angstrom": [[7.743, 0.365, 5.53], [9.655, 6.299, 8.148], [7.18, 1.645, 6.405], [7.665, 1.327, 13.299], [1.966, 5.513, 5.732], [2.407, 3.342, 9.628], [10.245, 7.582, 7.363], [2.169, 9.61, 10.298], [2.268, 0.719, 10.64], [6.762, 8.245, 5.335], [7.498, 1.3, 7.983], [0.233, 2.337, 10.774], [8.402, 5.485, 7.498], [6.571, 2.524, 13.632], [0.429, 5.288, 8.07], [10.237, 1.753, 12.195], [3.124, 0.401, 6.756], [3.268, 7.054, 7.494], [0.181, 9.262, 12.309], [3.452, 5.886, 13.217], [6.94, 5.953, 10.884], [9.973, 4.476, 5.778], [5.53, 6.744, 11.024], [5.874, 8.307, 11.381], [5.882, 6.712, 7.322], [0.56, 6.172, 16.134], [4.063, 9.3, 13.952], [7.251, 10.149, 10.076], [1.796, 0.036, 7.626], [5.55, 1.588, 6.205], [4.544, 6.226, 8.081], [0.762, 8.903, 10.843], [3.195, 3.532, 8.172], [9.328, 6.777, 9.611], [8.995, 7.385, 14.402], [0.73, 2.009, 13.399], [7.669, 6.722, 13.876], [1.057, 1.199, 8.52], [6.973, 10.341, 8.532], [4.412, 6.795, 5.196], [4.245, 4.676, 7.698], [9.366, 8.758, 5.344], [4.045, 2.17, 8.281], [4.704, 6.027, 12.191], [7.913, 9.271, 5.924], [8.308, 4.665, 6.1], [7.144, 5.593, 5.297], [2.264, 9.379, 8.671], [2.61, 4.556, 13.036], [2.872, 6.86, 5.916], [5.365, 10.351, 8.174], [4.695, 6.55, 9.645], [7.734, 9.245, 7.573], [3.284, 9.0, 11.304], [6.051, 6.814, 5.711], [9.365, 5.477, 12.153], [7.751, 3.126, 6.074], [7.147, 9.307, 11.45], [9.884, 0.145, 12.171], [1.542, 9.6, 13.231], [8.463, 0.936, 14.667], [1.903, 3.441, 7.16], [8.193, 2.561, 17.398], [0.908, 4.65, 6.637], [2.556, 7.239, 13.081], [2.985, 8.797, 12.911], [0.64, 10.018, 6.655], [0.274, 8.526, 6.164], [4.538, 0.976, 7.323], [1.531, 1.977, 9.879], [1.712, 7.989, 5.526], [8.684, 2.301, 12.421], [6.588, 4.183, 15.741], [1.742, 6.285, 21.714], [9.47, 2.76, 19.369], [9.716, 2.79, 21.507], [2.587, 10.226, 18.793], [1.743, 9.786, 21.716], [4.377, 2.968, 19.462], [4.289, 6.317, 19.469], [5.709, 2.887, 17.983], [9.384, 6.39, 19.39], [1.503, 4.839, 16.073], [3.209, 9.784, 23.114], [5.873, 1.042, 22.012], [6.989, 2.793, 21.715], [4.461, 6.291, 21.53], [5.873, 8.04, 22.012], [0.329, 2.972, 17.926], [4.504, 1.038, 23.487], [0.137, 6.054, 17.739], [7.319, 4.542, 23.531], [9.396, 9.727, 19.371], [5.69, 4.589, 19.85], [0.371, 4.59, 19.885], [6.986, 9.791, 21.717], [4.079, 5.9, 14.723], [3.209, 2.784, 23.114], [8.466, 2.79, 23.095], [9.758, 8.04, 23.462], [7.318, 1.043, 23.53], [9.714, 6.289, 21.507], [3.208, 6.285, 23.112], [4.461, 9.79, 21.531], [0.428, 7.936, 19.784], [1.378, 1.099, 17.863], [2.061, 8.034, 23.53], [8.264, 1.047, 19.49], [2.061, 4.535, 23.53], [4.504, 8.036, 23.487], [0.629, 1.035, 21.995], [6.024, 8.089, 16.125], [1.825, 8.259, 18.189], [0.629, 4.535, 21.992], [3.449, 8.61, 16.887], [2.06, 1.034, 23.535], [6.863, 4.601, 17.828], [8.466, 6.289, 23.094], [1.672, 4.494, 18.305], [3.111, 7.963, 19.729], [9.759, 4.536, 23.463], [8.429, 8.056, 19.73], [9.756, 1.04, 23.462], [4.504, 4.538, 23.488], [5.586, 7.975, 19.853], [4.462, 2.792, 21.531], [5.402, 1.077, 19.862], [5.278, 10.184, 17.794], [4.386, 9.598, 19.467], [5.328, 5.894, 17.702], [1.744, 2.784, 21.716], [4.362, 6.971, 16.31], [0.628, 8.036, 21.992], [8.465, 9.789, 23.095], [6.717, 1.007, 18.072], [6.988, 6.29, 21.715], [0.276, 9.598, 17.793], [9.47, 3.564, 15.042], [7.319, 8.039, 23.529], [5.873, 4.54, 22.013], [9.714, 9.79, 21.507], [3.131, 4.597, 19.729], [0.319, 1.063, 19.768], [6.196, 1.215, 16.014], [1.169, 7.677, 16.09], [0.392, 9.73, 15.407], [4.036, 2.456, 15.068], [4.262, 10.422, 15.79], [2.839, 6.299, 17.851], [2.028, 3.25, 14.532], [8.456, 8.337, 11.547], [8.807, 8.429, 15.662], [9.898, 6.136, 14.996], [7.949, 6.554, 17.624], [2.161, 10.975, 16.076], [10.007, 8.337, 13.502], [8.147, 4.567, 13.684], [8.356, 4.517, 19.224], [2.81, 2.61, 18.2], [7.901, 9.69, 17.774], [9.073, 2.144, 15.887], [7.085, 10.473, 12.61], [-0.222, 1.057, 16.443], [5.729, 2.724, 15.236], [7.55, 8.158, 16.937], [8.564, 6.578, 11.135]]}, "run_times": ["melt and quench of 2 cells with the learned potential PET-MAD, 64 runs (166 atoms): 2,985 to 5,822 s each on 4 vCPUs (AMD EPYC, Intel Xeon).", "r²SCAN relaxation, 128 runs (166 atoms): 103 to 894 s each on 16 vCPUs (AMD EPYC, Intel Xeon).", "HSE06 single point, 4 runs (166 atoms): 470 to 863 s each on 16 vCPUs (AMD EPYC, Intel Xeon)."]}